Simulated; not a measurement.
{"formula": "RhIr2Ga3", "space_group": "P4/mmm", "property": "orbital make-up of the electronic states", "method": {"name": "r²SCAN, with Löwdin's projections of the states", "program": "our DFT code", "known_error": "In our tests on 61 crystals, our DFT code and VASP agreed within 0.05 eV on a centre and 1 point on a share nine times in ten, but another choice of orbitals often changes a share by 10 to 60% of itself, and typically moves a centre by 0.1 eV, or by 0.3 for an early metal's d and 0.7 for a metal's p."}, "notes": ["Our DFT code projects the states on free atoms' orbitals, made orthogonal by Löwdin's method, and our own script averages over energy, so counts and shares are approximate.", "A shell's centre is the mean energy of the middle 80% of its filled states, over all its element's atoms, and its marks are the means around their 10% and 90% points. Its count includes its share of the bonds, so a formally empty shell has one too.", "Energies are from the Fermi level, and states are counted down to −12 eV, or −17 for Ga 4s and Ga 4p. A shell may have gaps between its marks, so its centre is a mean and needn't be a level. Weight in a distant band can pull a mark far out, and the centre too.", "Densities of states are of both spins, and are converged to about 5%, except beside narrow peaks and in dips. Those at the Fermi level are averaged over about 0.1 eV, so beside a steep edge they take in its tail.", "The rest of the states lies in shells that aren't named, such as most elements' outer s, or in no orbital, as between the atoms. Most metals' empty p shells aren't projected on, so their neighbours' counts and shares take in part of that weight.", "These states are calculated without spin–orbit coupling, which would split Ir 5d."], "structure": {"cell": {"a": 3.018, "c": 9.053}, "sites": [["Rh", "1a", 0, 0, 0], ["Ir", "2g", 0, 0, 0.3323], ["Ga", "1d", 0.5, 0.5, 0.5], ["Ga", "2h", 0.5, 0.5, 0.1631]], "relaxed_in": "r²SCAN", "starting_structure": "a calculated one from the Alexandria database"}, "values": {"filled_shells": {"Rh 4d": {"electrons_per_atom": 8.4, "centre_eV": -3.32, "lower_mark_eV": -5.9, "upper_mark_eV": -1.6}, "Ir 5d": {"electrons_per_atom": 8.1, "centre_eV": -3.72, "lower_mark_eV": -6.6, "upper_mark_eV": -1.8}, "Ga 4s": {"electrons_per_atom": 1.0, "centre_eV": -8.65, "lower_mark_eV": -11.2, "upper_mark_eV": -4.6}, "Ga 4p": {"electrons_per_atom": 2.1, "centre_eV": -5.48, "lower_mark_eV": -9.7, "upper_mark_eV": -2.2}}, "states_at_the_fermi_level_per_eV_per_atom": 0.27, "mean_states_per_eV_per_atom_in_ranges_from_the_fermi_level": {"−1.5 to 0 eV": 0.2, "−0.3 to 0 eV": 0.23, "0 to 0.3 eV": 0.44, "0 to 1.5 eV": 0.48}, "shares_at_the_fermi_level_percent": {"Rh 4d": 35, "Ir 5d": 31, "Ga 4p": 18, "Ga 4s": 11, "the rest": 6}, "states_at_the_fermi_level_per_eV_per_atom_of_its_element": {"Rh 4d": 0.56, "Ir 5d": 0.25, "Ga 4s": 0.06, "Ga 4p": 0.097}}, "ground_state": {"method": "r²SCAN", "program": "our DFT code", "energy_above_hull_meV_per_atom": 5, "magnetic_order": "none"}, "notes_on_the_results": {"notes": ["Within 1.5 eV of the Fermi level the density of states, per eV and atom and averaged over about 0.1 eV, is highest (0.86) at +0.35 eV. It stays above half of that from +0.18 to +0.97 eV. Within 1.5 eV of the Fermi level it is lowest (0.15) at −0.50 eV."]}, "run_times": {"this_property": ["Our DFT code, r²SCAN single point with density of states (6 atoms, 576 k-points, 3,872-point k-mesh for the density of states): 33 s on 4 vCPUs (AMD EPYC)."]}}